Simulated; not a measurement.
{"material": "amorphous SiO₂/largely crystalline HfO₂ with an oxide layer of 75% Mo and 25% Te", "family": "dipole layers between amorphous silica and largely crystalline hafnia", "design": {"dopant": "Te", "codopant": "Mo", "share": 75}, "added_cations_1e14_per_cm2": {"Mo": 5.44, "Te": 1.81}, "method": "Learned potentials made this structure. NEP89 quenched the two films, and PET-MAD relaxed them, and then, with every mass set to 25 u, melted the middle of the stack at 5000 K, held it at 3200 K for 4.5 ps, cooled it to 1400 K in 9 ps and then to 100 K, and relaxed it. r²SCAN at 500 eV (PAW, Γ point, dipole correction) then relaxed it for up to 12 steps, towards 0.12 eV/Å. Atoms tagged 0 stayed where the potentials put them, and those tagged 2 moved as one body. The undoped stacks' and crystalline oxides' values were calculated beforehand in the DFT code, with the same PAW files. A threshold shift is the vacuum step of a blank, which is the same stack with a layer of HfO₂, less this stack's.", "check_against_measurements": "This method missed its check: for six elements, differences between mean shifts were 0.32 V off, where 0.25 was allowed and predicting no change gives 0.44. That supports a large change's direction, and not its size. The other quantities are unchecked. No measured shift was compared for Mo. No measured shift was compared for Te.", "limits": "There is no silicon channel, gate metal or fixed charge, and the layer was put at the interface by hand. The potentials have no explicit long-range electrostatics. PET-MAD's energies favour large dipoles more than r²SCAN's do, so it probably exaggerates differences between layers. The slab's free faces can set its gap. The melt's height is fixed by an assumed volume for each oxide, which the added thickness mostly repeats.", "note": "This is one small glass. Its step scatters from glass to glass by 0.6 to 1.2 V, depending on the layer, so only the mean of many is a prediction. A state's shares are as the DFT code divides it among the atoms, and another division would give other shares.", "zero_of_the_shifts": "The blank only adds HfO₂ to HfO₂, which should shift nothing, yet its vacuum step lies 0.26 ± 0.05 V from that of the stack with no layer, for an unknown cause. So the zero of these shifts is unsure by about that much, and those from the blank were mostly more negative than the measured ones.", "threshold_shift_of_all_cells_V": {"mean": -0.479, "standard_error": 0.072, "cells": 123, "mean_from_the_stack_with_no_layer": -0.195}, "r2SCAN": {"vacuum_step_hafnia_less_silica_eV": -0.849, "slab_gap_eV": 1.562, "highest_filled_state_shares": {"O": 0.95, "Si": 0.0, "Hf": 0.05, "Mo": 0.0, "Te": 0.0}, "lowest_empty_state_shares": {"O": 0.38, "Si": 0.0, "Hf": 0.04, "Mo": 0.59, "Te": 0.0}, "threshold_shift_V": -0.158, "largest_force_left_eV_per_angstrom": 1.029, "dopants": {"Mo": {"effective_coordination_number": 4.22, "oxygen_bond_angstrom": 1.805, "share_of_its_oxygens_on_Si": 0.12, "share_of_its_oxygens_on_Hf": 0.65}, "Te": {"effective_coordination_number": 3.56, "oxygen_bond_angstrom": 1.958, "share_of_its_oxygens_on_Si": 0.38, "share_of_its_oxygens_on_Hf": 0.5}}, "Si_O_Si_bridges": 45, "oxygens_on_one_Si": 6, "O_O_bonds": 0}, "structure_from_the_learned_potentials": {"cell_angstrom": [10.5, 10.5, 31.0], "elements": "O Si O Si O O O O O O Si O Si O O O O Si O Si O O O Si O O Si O O O O Si Si Si O O Si O Si O O O O O O O Si Si Si O Si O Si Si O Si O O O O Si O Si Si O O O O O O Si O O Hf O O Hf Hf Hf Hf O Hf O O Hf O Hf Hf Hf Hf O Hf O O O Hf O O Hf Hf O O O O O O O O O O O Hf Hf O O O O O Hf O Hf Hf O Hf Hf O O O Hf O O O O O O O Hf O O O O O O O O O O O O O O O Mo O O O O Mo O Mo O O O Te Mo O O Mo Te O O O Mo O", "tags": "011100111010010010100100011001100000111000110001110100000111101111111011211212222112122221111221122112222122121211212221211211122221121111121211111111111111111111111111111111", "positions_angstrom": [[3.092, 1.121, 7.795], [1.066, 9.299, 10.771], [5.288, 6.03, 10.037], [6.304, 10.49, 10.548], [2.183, 6.984, 6.004], [3.866, 6.94, 8.045], [1.849, 2.221, 9.778], [0.042, 8.155, 10.255], [2.878, 1.023, 11.896], [9.058, 6.115, 8.713], [3.595, 10.094, 11.749], [5.565, 9.463, 7.637], [1.804, 0.98, 8.761], [10.484, 5.662, 10.702], [3.583, 2.873, 5.981], [0.832, 9.074, 6.643], [9.272, 1.535, 10.312], [8.568, 6.41, 7.203], [1.779, 10.072, 9.539], [7.041, 9.083, 8.199], [3.903, 4.361, 8.278], [9.806, 7.099, 12.998], [1.005, 6.893, 8.316], [4.42, 4.039, 6.764], [9.868, 6.897, 6.314], [5.817, 7.868, 12.121], [7.648, 0.524, 13.432], [9.535, 0.22, 5.635], [8.294, 2.97, 8.264], [0.636, 2.358, 12.055], [4.708, 10.204, 10.587], [8.001, 0.454, 6.167], [0.483, 0.132, 6.369], [3.167, 1.306, 6.19], [6.786, 10.088, 5.429], [8.024, 4.979, 6.58], [2.822, 5.216, 11.821], [7.013, 5.697, 11.95], [7.797, 4.29, 12.233], [7.524, 7.674, 7.445], [7.779, 2.079, 5.989], [0.487, 0.898, 7.816], [7.015, 9.194, 9.809], [9.332, 4.566, 12.676], [7.997, 10.326, 7.696], [5.934, 3.531, 6.971], [3.774, 6.914, 6.4], [7.979, 2.339, 9.744], [2.099, 2.324, 11.378], [2.445, 8.929, 11.618], [7.532, 3.424, 6.912], [4.229, 5.77, 12.423], [3.947, 5.738, 9.151], [5.308, 9.598, 6.04], [4.627, 8.132, 5.689], [0.841, 7.464, 6.792], [4.285, 0.281, 5.623], [6.683, 1.336, 9.707], [10.286, 4.731, 18.501], [0.142, 10.284, 11.66], [9.986, 1.264, 11.751], [4.343, 5.45, 5.936], [10.398, 6.698, 9.492], [5.533, 6.373, 11.626], [7.669, 3.487, 10.84], [1.504, 5.577, 12.702], [2.958, 3.604, 11.778], [2.748, 5.73, 10.261], [8.964, 1.359, 12.98], [1.712, 0.873, 5.558], [10.412, 5.749, 12.34], [7.006, 3.61, 13.455], [3.714, 2.992, 23.564], [7.212, 8.092, 19.964], [5.308, 0.256, 18.302], [8.915, 8.239, 25.518], [4.416, 8.812, 18.558], [10.212, 2.988, 25.147], [2.3, 8.24, 24.046], [4.964, 2.988, 25.148], [6.435, 9.988, 23.756], [6.256, 1.112, 19.997], [5.022, 1.247, 21.557], [8.964, 6.487, 23.561], [9.015, 10.033, 21.373], [8.914, 1.241, 25.518], [10.212, 6.487, 25.146], [10.213, 9.987, 25.147], [7.549, 1.238, 24.043], [1.351, 0.956, 20.013], [5.38, 9.259, 20.412], [3.68, 2.897, 21.277], [4.563, 2.469, 19.393], [8.964, 9.987, 23.561], [3.666, 8.241, 25.522], [6.473, 6.871, 16.163], [2.985, 8.203, 21.938], [3.665, 4.745, 25.522], [2.299, 4.741, 24.047], [3.852, 6.444, 21.375], [7.314, 7.072, 14.383], [0.856, 4.738, 25.569], [3.665, 1.241, 25.521], [8.915, 4.74, 25.519], [1.187, 6.49, 23.758], [7.238, 3.031, 19.988], [8.965, 2.988, 23.56], [6.108, 8.237, 25.566], [0.864, 0.142, 15.549], [6.437, 2.988, 23.758], [2.816, 9.097, 17.226], [4.963, 9.987, 25.148], [4.36, 1.845, 17.476], [7.762, 8.495, 21.885], [6.108, 1.238, 25.569], [9.315, 8.295, 19.791], [1.186, 2.988, 23.759], [1.186, 9.99, 23.758], [7.55, 4.738, 24.043], [7.725, 1.149, 21.916], [2.299, 1.24, 24.047], [1.04, 4.734, 20.147], [2.263, 1.56, 17.855], [7.549, 8.239, 24.043], [3.843, 9.995, 21.519], [2.578, 4.808, 21.744], [8.28, 6.427, 16.908], [3.714, 9.99, 23.563], [4.963, 6.488, 25.147], [6.435, 6.488, 23.756], [3.715, 6.491, 23.562], [10.212, 4.183, 21.385], [0.182, 5.323, 15.677], [0.857, 8.239, 25.57], [3.626, 0.584, 15.856], [2.466, 1.134, 21.849], [8.803, 2.894, 21.457], [4.958, 4.509, 21.204], [9.992, 1.447, 20.678], [0.857, 1.238, 25.571], [5.53, 4.957, 18.65], [6.108, 4.737, 25.569], [0.543, 9.674, 21.032], [2.762, 8.477, 14.673], [6.852, 0.201, 12.041], [0.933, 6.675, 20.649], [6.278, 4.884, 15.733], [5.909, 6.67, 20.924], [7.799, 6.011, 19.571], [1.979, 2.885, 20.114], [0.395, 7.342, 17.563], [8.578, 3.368, 15.857], [4.034, 9.533, 14.896], [0.445, 10.361, 18.337], [2.503, 5.162, 18.616], [6.222, 7.942, 18.107], [6.862, 1.339, 14.56], [6.66, 4.939, 20.362], [6.111, 2.426, 16.73], [4.013, 5.198, 17.728], [3.817, 3.764, 16.723], [7.584, 4.634, 21.906], [5.427, 8.698, 15.595], [0.709, 8.226, 19.61], [1.674, 0.019, 17.015], [4.408, 9.988, 13.181], [8.066, 9.532, 13.968], [6.999, 3.218, 15.324], [7.907, 7.933, 12.831], [7.701, 10.2, 19.78], [3.746, 7.183, 19.499], [2.939, 10.103, 19.722], [10.002, 5.881, 17.113], [4.322, 6.608, 16.698]]}, "structure_after_r2SCAN": {"cell_angstrom": [10.5, 10.5, 31.0], "elements": "O Si O Si O O O O O O Si O Si O O O O Si O Si O O O Si O O Si O O O O Si Si Si O O Si O Si O O O O O O O Si Si Si O Si O Si Si O Si O O O O Si O Si Si O O O O O O Si O O Hf O O Hf Hf Hf Hf O Hf O O Hf O Hf Hf Hf Hf O Hf O O O Hf O O Hf Hf O O O O O O O O O O O Hf Hf O O O O O Hf O Hf Hf O Hf Hf O O O Hf O O O O O O O Hf O O O O O O O O O O O O O O O Mo O O O O Mo O Mo O O O Te Mo O O Mo Te O O O Mo O", "tags": "011100111010010010100100011001100000111000110001110100000111101111111011211212222112122221111221122112222122121211212221211211122221121111121211111111111111111111111111111111", "positions_angstrom": [[3.092, 1.121, 7.795], [1.09, 9.258, 10.709], [5.273, 5.978, 10.07], [6.34, 10.404, 10.579], [2.183, 6.984, 6.004], [3.866, 6.94, 8.045], [1.855, 2.174, 9.817], [0.033, 8.121, 10.258], [2.915, 0.935, 11.926], [9.058, 6.115, 8.713], [3.605, 9.988, 11.774], [5.565, 9.463, 7.637], [1.804, 0.98, 8.761], [10.471, 5.609, 10.683], [3.583, 2.873, 5.981], [0.832, 9.074, 6.643], [9.3, 1.568, 10.342], [8.568, 6.41, 7.203], [1.792, 10.036, 9.479], [7.041, 9.083, 8.199], [3.903, 4.361, 8.278], [9.809, 6.874, 13.076], [1.005, 6.893, 8.316], [4.42, 4.039, 6.764], [9.868, 6.897, 6.314], [5.836, 7.769, 12.145], [7.789, 0.273, 13.404], [9.535, 0.22, 5.635], [8.294, 2.97, 8.264], [0.693, 2.313, 12.094], [4.746, 10.136, 10.649], [8.001, 0.454, 6.167], [0.483, 0.132, 6.369], [3.167, 1.306, 6.19], [6.786, 10.088, 5.429], [8.024, 4.979, 6.58], [2.809, 5.124, 11.804], [6.866, 5.481, 12.126], [7.716, 4.087, 12.254], [7.524, 7.674, 7.445], [7.779, 2.079, 5.989], [0.487, 0.898, 7.816], [7.029, 9.132, 9.802], [9.274, 4.392, 12.594], [7.997, 10.326, 7.696], [5.934, 3.531, 6.971], [3.774, 6.914, 6.4], [7.98, 2.297, 9.733], [2.153, 2.251, 11.41], [2.457, 8.848, 11.532], [7.532, 3.424, 6.912], [4.161, 5.739, 12.461], [3.947, 5.738, 9.151], [5.308, 9.598, 6.04], [4.627, 8.132, 5.689], [0.841, 7.464, 6.792], [4.285, 0.281, 5.623], [6.715, 1.25, 9.73], [9.966, 3.552, 18.358], [0.202, 10.266, 11.6], [10.04, 1.232, 11.752], [4.343, 5.45, 5.936], [10.396, 6.673, 9.491], [5.488, 6.29, 11.672], [7.573, 3.443, 10.785], [1.464, 5.365, 12.685], [3.051, 3.522, 11.754], [2.736, 5.683, 10.257], [9.036, 1.219, 13.002], [1.712, 0.873, 5.558], [10.382, 5.565, 12.319], [7.05, 3.199, 13.426], [3.346, 1.972, 23.352], [6.814, 7.166, 19.776], [4.888, -0.451, 17.966], [8.547, 7.218, 25.307], [4.082, 8.038, 18.154], [9.844, 1.967, 24.935], [1.932, 7.22, 23.834], [4.596, 1.968, 24.937], [6.067, 8.968, 23.545], [5.838, 0.125, 19.755], [4.63, 0.276, 21.334], [8.596, 5.466, 23.349], [8.655, 9.066, 21.177], [8.546, 0.22, 25.307], [9.843, 5.467, 24.935], [9.845, 8.966, 24.936], [7.181, 0.217, 23.831], [0.953, -0.016, 19.824], [5.03, 8.46, 20.069], [3.273, 1.934, 21.118], [4.14, 1.615, 19.248], [8.596, 8.966, 23.35], [3.298, 7.22, 25.31], [6.249, 6.317, 15.992], [2.631, 7.209, 21.685], [3.297, 3.724, 25.311], [1.931, 3.72, 23.835], [3.298, 5.43, 21.038], [7.321, 6.906, 14.448], [0.488, 3.718, 25.357], [3.297, 0.221, 25.31], [8.547, 3.719, 25.308], [0.818, 5.469, 23.546], [6.807, 2.107, 19.788], [8.597, 1.968, 23.349], [5.74, 7.217, 25.355], [0.413, -0.503, 15.349], [6.069, 1.967, 23.546], [2.506, 8.431, 16.772], [4.595, 8.967, 24.936], [3.852, 1.231, 17.329], [7.358, 7.533, 21.672], [5.739, 0.217, 25.358], [8.952, 7.331, 19.608], [0.818, 1.968, 23.548], [0.818, 8.97, 23.547], [7.182, 3.717, 23.832], [7.348, 0.165, 21.718], [1.93, 0.219, 23.835], [0.585, 3.73, 20.056], [1.794, 0.815, 17.737], [7.181, 7.218, 23.832], [3.475, 9.013, 21.278], [2.136, 3.778, 21.668], [7.953, 5.599, 16.805], [3.346, 8.969, 23.351], [4.594, 5.467, 24.935], [6.067, 5.467, 23.544], [3.347, 5.47, 23.351], [9.774, 3.212, 21.31], [-0.257, 4.392, 15.509], [0.489, 7.218, 25.359], [3.106, 0.066, 15.68], [2.097, 0.095, 21.636], [8.374, 1.903, 21.244], [4.543, 3.577, 20.995], [9.587, 0.475, 20.475], [0.489, 0.217, 25.359], [5.284, 4.147, 18.38], [5.739, 3.716, 25.357], [0.174, 8.706, 20.804], [2.464, 7.98, 14.227], [6.917, 0.037, 12.06], [0.627, 5.734, 20.485], [5.885, 4.435, 15.42], [5.436, 5.733, 20.71], [7.434, 5.105, 19.482], [1.511, 1.896, 20.051], [0.064, 6.082, 17.606], [8.035, 3.0, 16.229], [3.657, 8.986, 14.8], [0.055, 9.487, 18.063], [2.546, 4.205, 19.208], [5.988, 7.234, 17.866], [6.965, 0.944, 14.598], [6.253, 4.015, 20.221], [5.463, 1.943, 16.352], [3.694, 4.639, 17.787], [3.245, 3.26, 16.775], [7.183, 3.664, 21.718], [5.002, 8.082, 15.531], [0.327, 7.236, 19.402], [1.256, -0.686, 16.78], [4.271, 9.732, 13.254], [8.272, 9.296, 13.881], [6.656, 2.763, 15.261], [7.949, 7.691, 12.86], [7.358, 9.27, 19.572], [3.525, 6.409, 19.178], [2.588, 9.184, 19.443], [9.548, 4.743, 16.998], [4.0, 6.056, 16.695]]}, "run_times": ["melt and quench of 2 cells with the learned potential PET-MAD, 64 runs (174 atoms): 2,649 to 7,517 s each on 4 vCPUs (AMD EPYC, Intel Xeon).", "r²SCAN relaxation, 128 runs (174 atoms): 119 to 996 s each on 16 vCPUs (AMD EPYC, Intel Xeon).", "HSE06 single point, 4 runs (174 atoms): 611 to 1,104 s each on 16 vCPUs (AMD EPYC, Intel Xeon)."]}